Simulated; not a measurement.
{"formula": "Y2RhIrGe2", "space_group": "Pmc2_1", "property": "optical response and colour of a metal", "method": {"name": "r²SCAN", "program": "dft", "known_error": "In our tests on 21 metals, its reflectance near 633 nm missed the measured one by 4 percentage points in the median, but by 19 to 28 in copper, TiN and AuAl₂, and in an earlier test by 38 in VN."}, "notes": ["The spectrum is that of independent particles, without local fields or spin–orbit coupling. The free electrons' damping isn't calculated, but taken as 0.1 eV. The transitions between bands are smeared by 0.1 eV, and their lifetimes, which would smooth peaks and dips, are left out.", "A reflectance is a flat surface's at normal incidence, and the colour is that of its mirror reflection in daylight. They and ε are means over polarisations. The film is free-standing and has that mean ε, and the sunlight is AM1.5G. The sphere is far smaller than the wavelength, and a value for a range is a mean over photon energy. The dip is the lowest clear local minimum from 390 to 750 nm, and its place is only rough.", "The lowest plasmon is taken as the first energy at which ε₁ rises through zero with an ε₂ under 2, or under 5 if that zero is sharp. The strongest peak of energy loss can lie far higher. Over 8 eV ε₁ often grazes zero, so the plasmon can be many eV wide, and another zero could have counted. Its energy hasn't been tested against measurement."], "values": {"unscreened_plasma_energy_of_free_electrons_eV": 2.74, "least_unscreened_plasma_energy_over_polarisations_eV": 2.32, "polarisation_of_plasmon_and_onset": "along a", "lowest_plasmon_eV": 16.65, "interband_onset_eV": null, "reflectance_percent": {"450 nm": 43, "550 nm": 45, "633 nm": 40, "650 nm": 41}, "permittivity_at_633_nm": {"ε1": 6.7, "ε2": 12}, "dip_in_reflectance": {"wavelength_nm": 630, "reflectance_percent": 40}, "interband_ε2": {"0.5 eV": 33, "0.75 eV": 27, "1 eV": 27, "1.25 eV": 24, "1.5 eV": 19, "2 eV": 13, "3 eV": 14, "5 eV": 8.4}, "colour_CIELAB": {"L*": 72, "a*": -3, "b*": 1, "C*": 4}, "sunlight_absorbed_by_an_opaque_piece_percent": 52, "daylight_through_a_10_nm_film_percent": 29, "width_of_hyperbolic_range_eV": 0.0, "absorption_of_a_small_sphere_in_water_um2_per_um3": {"400 to 700 nm": 14, "700 to 1350 nm": 6.1}, "mean_interband_ε2_from_800_to_2500_nm": 25}, "structure": {"cell": {"a": 4.296, "b": 7.559, "c": 6.904}, "sites": [["Y", "2a", 0, 0.0559, 0], ["Y", "2b", 0.5, 0.4439, 0.0055], ["Rh", "2a", 0, 0.317, 0.3488], ["Ir", "2b", 0.5, 0.1841, 0.6623], ["Ge", "2a", 0, 0.3564, 0.7117], ["Ge", "2b", 0.5, 0.1428, 0.2956]], "relaxed_in": "r²SCAN", "starting_structure": "a guess, made by putting other elements into another crystal's structure, and relaxing or resizing it with learned potentials"}, "ground_state": {"method": "r²SCAN", "program": "dft", "energy_above_hull_meV_per_atom": 0, "magnetic_order": "none"}, "notes_on_the_results": {"notes": ["The free electrons' plasma energy is 2.74 eV (3.1 along a, 2.8 along b and 2.3 along c). The plasmon is given for light polarised along a, where the crystal conducts best. That polarisation's ε₁ first rises through zero at 0.60 eV, but with an ε₂ of 24 that is too damped to count as a plasmon. The lowest zero that is sharp, or has little loss, is the plasmon at 16.65 eV.", "Up to 8 eV, the mean ε₂ of the transitions between bands has a local peak of 16 at 2.3 eV. For light polarised along a, the ε₂ of the transitions between bands is already over 1 at 0.3 eV, the lowest energy that is looked at, so no onset is given. A clear window, in which it stays under 1 just above the plasmon, is looked for only where the plasmon lies under 5 eV.", "At 633 nm, depending on the polarisation, it reflects 42% along a, 40% along b and 39% along c, a contrast of 3 points.", "The absorption of a small sphere of it in water has no strong, clear peak between 0.5 and 5 eV, but rises to 46 μm² per μm³ by 5 eV. The sphere's plasmon needs ε₁ near −3.5 and a small ε₂.", "From 6.05 eV to 6.64 eV, ε₁ is negative for one polarisation and positive for another, and that is the widest of several such stretches. But to count as hyperbolic it has to be larger in size than ε₂ in both, and no such range is 0.05 eV wide. Within that stretch it comes nearest at 6.40 eV, where ε is −0.48 + 7.8i along a, 0.70 + 6.7i along b and −0.09 + 7.0i along c."]}, "run_times": {"this_property": ["r²SCAN single point with independent-particle optics (12 atoms, 280 k-points, 140-point k-mesh for the optics, 192 bands, k·p interpolation between the k-points): 3.6 min on 4 vCPUs (AMD EPYC)."]}}